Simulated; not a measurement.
{"formula": "Ni5AlAs2", "space_group": "Immm", "property": "orbital make-up of the electronic states", "method": {"name": "r²SCAN, with Löwdin's projections of the states", "program": "our DFT code", "known_error": "In our tests on 61 crystals, our DFT code and VASP agreed within 0.05 eV on a centre and 1 point on a share nine times in ten, but another choice of orbitals often changes a share by 10 to 60% of itself, and typically moves a centre by 0.1 eV, or by 0.3 for an early metal's d and 0.7 for a metal's p."}, "notes": ["Our DFT code projects the states on free atoms' orbitals, made orthogonal by Löwdin's method, and our own script averages over energy, so counts and shares are approximate.", "A shell's centre is the mean energy of the middle 80% of its filled states, over all its element's atoms, and its marks are the means around their 10% and 90% points. Its count includes its share of the bonds, so a formally empty shell has one too.", "Energies are from the Fermi level, and states are counted down to −12 eV, or −17 for Al 3p, As 4s and As 4p. A shell may have gaps between its marks, so its centre is a mean and needn't be a level. Weight in a distant band can pull a mark far out, and the centre too.", "Densities of states are of both spins, and are converged to about 5%, except beside narrow peaks and in dips. Those at the Fermi level are averaged over about 0.1 eV, so beside a steep edge they take in its tail.", "The rest of the states lies in shells that aren't named, such as most elements' outer s, or in no orbital, as between the atoms. Most metals' empty p shells aren't projected on, so their neighbours' counts and shares take in part of that weight."], "values": {"filled_shells": {"Ni 3d": {"electrons_per_atom": 8.9, "centre_eV": -2.18, "lower_mark_eV": -4.1, "upper_mark_eV": -0.8}, "Al 3p": {"electrons_per_atom": 2.3, "centre_eV": -4.03, "lower_mark_eV": -8.2, "upper_mark_eV": -1.4}, "As 4s": {"electrons_per_atom": 1.7, "centre_eV": -12.15, "lower_mark_eV": -13.8, "upper_mark_eV": -6.1}, "As 4p": {"electrons_per_atom": 3.7, "centre_eV": -4.87, "lower_mark_eV": -7.2, "upper_mark_eV": -1.6}}, "states_at_the_fermi_level_per_eV_per_atom": 0.69, "mean_states_per_eV_per_atom_in_ranges_from_the_fermi_level": {"−1.5 to 0 eV": 1.27, "−0.3 to 0 eV": 0.67, "0 to 0.3 eV": 0.52, "0 to 1.5 eV": 0.4}, "shares_at_the_fermi_level_percent": {"Ni 3d": 71, "As 4p": 16, "Al 3p": 4, "As 4s": 2, "the rest": 7}, "states_at_the_fermi_level_per_eV_per_atom_of_its_element": {"Ni 3d": 0.78, "Al 3p": 0.22, "As 4s": 0.063, "As 4p": 0.45}}, "structure": {"cell": {"a": 3.622, "b": 5.01, "c": 11.085}, "sites": [["Ni", "2a", 0, 0, 0], ["Ni", "8l", 0, 0.2507, 0.3848], ["Al", "2d", 0.5, 0, 0.5], ["As", "4i", 0, 0, 0.2084]], "relaxed_in": "r²SCAN", "starting_structure": "a calculated one from the Alexandria database"}, "ground_state": {"method": "r²SCAN", "program": "our DFT code", "energy_above_hull_meV_per_atom": 67, "magnetic_order": "none"}, "notes_on_the_results": {"notes": ["Within 1.5 eV of the Fermi level the density of states, per eV and atom and averaged over about 0.1 eV, is highest (2.46) at −1.10 eV. It stays above half of that from −2.98 to −0.88 eV, which reaches beyond those 1.5 eV. Within 1.5 eV of the Fermi level it is lowest (0.24) at the upper end of that range."]}, "run_times": {"this_property": ["Our DFT code, r²SCAN single point with density of states (8 atoms, 10×10×10 k-mesh, 19×19×19 k-mesh for the density of states): 40 s on 16 vCPUs (AMD EPYC)."]}}